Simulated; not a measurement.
{"step": "Ti(NH2)(HF)F2* → Ti(NH2)F2* + HF*", "face": "TiN(100)", "about": "Part of a network of reactions for the thermal atomic layer deposition of TiN on itself. The slab was cut from the crystal at rev-vdW-DF2's lattice (a = 4.230 Å), and is 6.4 Å thick, with its lowest 50% of atoms held and N and Ti outermost. In rev-vdW-DF2 it had the lowest surface energy of 6 endings with the film's own formula, of 6 low-index faces that aren't polar, each in its smallest cell. In rev-vdW-DF2's tests of this slab with Cl, CO and an adatom, a finer k-mesh than the energies' moved an energy of adsorption by up to 0.03 eV (1.4%), a wider cell (where the site was the same) by 0.010 eV (0.5%), and more held layers by 0.12 eV (6.2%), where the percentages are of those energies' mean size. Its low work function can bring the program's warning of density in the vacuum, but 7.5 Å more vacuum moved the energies of NH₃, NH₂ and Br by under 0.001 eV (0.1% of their binding). Vibrations are taken on a rigid slab, so by the reduced mass the stretch of a bond to one of its N, other than H's, can be a quarter or more too low.", "method": "Plane-wave PAW DFT in our DFT code. rev-vdW-DF2 made the structures and vibrations, from starts that learned potentials proposed, and r²SCAN+rVV10, optB88-vdW and RPBE are single points on those structures. optB88-vdW is close kin to rev-vdW-DF2, so their agreement shows little, and RPBE has no dispersion, so it binds large fragments too weakly. A star marks what is adsorbed. Each fragment is alone in its cell on a clean face, where a film that grows is crowded and rough. Energies are electronic, with no zero-point energy unless they say so. The slab is Ti48N48, with its lowest 48 atoms held, in a cell of 1.07 nm² by 25 Å, with a dipole correction. Its k-mesh is 2×2 shifted for structures and 3×3 for energies, which are extrapolated from a Gaussian smearing of 0.2 eV. Each energy had a search for lower electronic states. rev-vdW-DF2's also tested for a magnet, and the other methods have spin only where it found one. Wavenumbers are with the slab held still, so by the reduced mass the stretch of a bond to one of its atoms is too low, by up to about half where that atom is much the lighter. Reactants and products are each at their lowest found, and apart, from runs that aren't among those timed here. Atoms count as bonded within 1.22 times the sum of their covalent radii plus 0.1 Å, and hollows of different stacking aren't told apart.", "search": "The learned potential PET-MAD began 18 scans and 40 guesses with the bonds half made, and refined the lowest, which it also tried at 24 other places. Another learned potential climbed from 32 copies of the lowest tops. DFT tried 4 of the lowest paths, and a lower one may exist. Moves between sites and conformers are taken to be faster than the step. One calculator jumped between all these structures, which is the likely cause of any warning on its trajectory's energy.", "known_errors": ["Against 15 barriers of small molecules on Ru, Rh, Ir and NiAl, derived from measurements (three are those of functionals that match molecular beams, one of them RPBE), the mean absolute error was 0.41 eV (46% of the mean size) in rev-vdW-DF2, 0.50 (55%) in r²SCAN+rVV10, 0.35 (39%) in optB88-vdW and 0.16 (18%) in RPBE. On average rev-vdW-DF2 put the 7 from the gas 0.56 eV (77%) too low, the 5 splittings on the surface 0.29 eV (31%) too low and the 3 recombinations 0.28 eV (22%) too high. In rev-vdW-DF2, 29 differences between them of over 0.2 eV (0.87 on average) were 58% off, and 86% had the right sign. So rev-vdW-DF2 missed our pass mark (0.2 eV and 25%, with differences under 50% off and 85% right in sign). RPBE met it. Trends between faces are barely tested. No measured case had a halogen, a precursor or a large ligand, or was on Mo or a silicide.", "In all 26 whole reactions that were checked against tabulated enthalpies (of metal halides, carbonyls and RuO₄), all four methods put the way from the gaseous precursor to the film too far uphill, by a mean 1.6 to 1.9 eV a molecule (47% to 57% of the mean size). Their spread doesn't show this error, and how it's shared among the steps is unknown.", "A random 162 steps were searched again on PET-MAD alone, about three times as hard and from another seed. In rev-vdW-DF2 its top was over 0.1 eV lower (about 14% of a typical barrier) in 24, and that much higher in 11. Only 10 of the lower ones were converged saddles that lead to the products, and those were at most 0.5 eV lower.", "As a test of the program alone, VASP made r²SCAN+rVV10 single points on the same structures for 1099 steps of smaller fragments without spin. Its barriers differed from our DFT code's by a mean 0.004 eV (0.6% of their mean size), and by at most 0.03."], "outcome": "The top is a saddle that was converged on DFT's forces, with a negative curvature along its mode. DFT relaxations from its two sides gave the structures before and after it. Those could stop at 0.05 eV/Å, so either may be a shelf and no true minimum.", "top_above_the_reactants_eV": {"rev-vdW-DF2": 0.3, "r²SCAN+rVV10": 0.23, "optB88-vdW": 0.3, "RPBE": 0.0, "range": "0.30 eV, 145% of their mean size (0.07 eV without RPBE)"}, "rates": {"about": "By transition-state theory, at kT/h over the highest in free energy of the top and the two sides, with no tunnelling, diffusion or count of equivalent paths. Where two fragments meet, a constant is per site, and is to be multiplied by both coverages. The adsorbate's atoms vibrate harmonically on a rigid slab, with imaginary modes and those under 50 cm⁻¹ raised to that, which understates the entropy of what is loosely bound.", "°C": [200, 300, 400], "forward": {"rev-vdW-DF2_zero_point_change_to_the_top_eV": 0.01, "rev-vdW-DF2_prefactor_over_the_top_at_300_°C_per_s": "7.4e+12", "log10_rate_constant_per_s": {"rev-vdW-DF2": [9.5, 10.1, 10.5], "r²SCAN+rVV10": [10.2, 10.7, 11.1], "optB88-vdW": [9.5, 10.1, 10.6], "RPBE": [12.7, 12.7, 12.8], "range": [3.2, 2.6, 2.3], "range_without_RPBE": [0.7, 0.6, 0.6]}}}, "in_rev-vdW-DF2": {"apart": {"Ti(NH2)(HF)F2*": "Ti to 1 N and 4 Ti; F to 1 Ti (×2); N to 1 Ti", "Ti(NH2)F2*": "Ti to 1 N and 4 Ti; F to 1 Ti (×2); N to 1 Ti"}, "along_the_path": {"before": {"eV_against_the_top_on_the_structures_mesh": -0.09, "parting_Ti1–F2_Å": 2.4, "bonded": "Ti to 1 N and 4 Ti; F to 1 Ti (×2); N to 1 Ti"}, "top": {"eV_against_the_top_on_the_structures_mesh": 0.0, "parting_Ti1–F2_Å": 3.26, "bonded": "Ti to 1 N and 4 Ti; F to 1 Ti (×2); N to 1 Ti"}, "after": {"eV_against_the_top_on_the_structures_mesh": -0.46, "parting_Ti1–F2_Å": 4.24, "bonded": "Ti to 1 N and 4 Ti; F to 1 Ti (×3); N to 1 Ti"}}, "at_the_top": {"bonds_to_the_slab_Å": {"Ti1–N(s)": [1.9], "Ti1–Ti(s)": [2.76, 2.91, 2.97, 3.19], "F4–Ti(s)": [2.21], "F5–Ti(s)": [2.22], "N6–Ti(s)": [2.22]}, "own_bonds_Å": {"F2–H3": 0.95, "Ti1–F4": 1.91, "Ti1–F5": 1.97, "Ti1–N6": 2.05, "N6–H7": 1.02, "N6–H8": 1.03}, "bader_charge_e": -0.37, "bader_charges_e": {"Ti1": 1.74, "F2": -0.74, "H3": 0.71, "F4": -0.74, "F5": -0.76, "N6": -1.27, "H7": 0.35, "H8": 0.35}, "work_function_eV": {"clean": 3.17, "with_it": 4.04}, "d_band_centre_of_the_bonded_atoms_when_clean_eV": 0.79, "moment_of_the_cell_μB": 0.86, "largest_move_of_a_slab_atom_Å": 0.16, "wavenumbers_cm-1": "35i 33 77 112 129 133 151 157 217 295 300 329 434 495 516 549 596 630 670 714 1483 3352 3446 3526", "structure_Å": "Ti1 0.00 0.00 1.88; F2 0.24 1.72 4.64; H3 0.03 2.07 3.78; F4 -1.76 -0.70 2.12; F5 -0.22 1.94 2.16; N6 2.03 0.08 2.19; H7 2.53 -0.74 2.55; H8 2.34 0.89 2.73; Ti(s) -2.04 -0.69 -0.07; Ti(s) -0.29 1.93 -0.06; Ti(s) 2.28 0.18 -0.01; Ti(s) 0.57 -2.42 -0.13; N(s) 0.12 -0.25 0.01"}}, "notes": ["HF* has no energy, as it relaxed to F* + H*."], "doubts": ["Some of these results are doubtful; see the notes after them."], "notes_on_the_results": {"doubts": ["No minimum was found for HF on this face, so the barrier leaves out the products. With HF as a gas they lie 0.64 eV above the reactants in rev-vdW-DF2, and 0.34 eV above this top, so freeing it takes at least that much more."]}, "run_times": ["a search for a fragment's poses with the learned potential PET-MAD (104 atoms): 1,100 s on 16 vCPUs (Intel Xeon).", "a search for a step's saddles with the learned potential PET-MAD (104 atoms): 2,022 s on 16 vCPUs (AMD EPYC).", "rev-vdW-DF2 search for a saddle and its ends in our DFT code, with the learned potential PET-MAD choosing the steps, 2 runs (104 atoms): 1,587 to 3,745 s each on 16 vCPUs (Intel Xeon).", "rev-vdW-DF2 relaxation of a slab in our DFT code (96 atoms): 72 s on 16 vCPUs (Intel Xeon).", "rev-vdW-DF2 single point on a slab in our DFT code, with a search for lower electronic states, 2 runs (96 atoms): 53 to 339 s each on 16 vCPUs (AMD EPYC, Intel Xeon).", "r²SCAN+rVV10 single point on a slab in our DFT code, with a search for lower electronic states (96 atoms): 141 s on 16 vCPUs (AMD EPYC).", "optB88-vdW single point on a slab in our DFT code, with a search for lower electronic states (96 atoms): 53 s on 16 vCPUs (AMD EPYC).", "RPBE single point on a slab in our DFT code, with a search for lower electronic states (96 atoms): 125 s on 16 vCPUs (Intel Xeon).", "searches for saddles and their ends with a learned potential, and not DFT (104 atoms): 15 s on one shared H100.", "rev-vdW-DF2 single point on a slab in our DFT code, with a search for lower electronic states (104 atoms): 197 s on 32 vCPUs (Intel Xeon).", "r²SCAN+rVV10 single point on a slab in our DFT code, with a search for lower electronic states (104 atoms): 588 s on 32 vCPUs (Intel Xeon).", "optB88-vdW single point on a slab in our DFT code, with a search for lower electronic states (104 atoms): 192 s on 32 vCPUs (Intel Xeon).", "RPBE single point on a slab in our DFT code, with a search for lower electronic states (104 atoms): 259 s on 32 vCPUs (Intel Xeon).", "rev-vdW-DF2 force constants of an adsorbate by finite differences in our DFT code, 2 runs (104 atoms): 579 to 805 s each on 16 vCPUs (AMD EPYC, Intel Xeon)."]}